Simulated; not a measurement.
{"formula": "Th2N2Te", "space_group": "I4/mmm", "property": "lattice thermal conductivity", "of": {"temperature_K": 600}, "method": {"name": "the phonons' Boltzmann equation with three-phonon, four-phonon and isotope scattering, and wave-like tunnelling between branches, on forces from r²SCAN", "program": "The DFT code, phono3py 4.13 and FourPhonon 1.3, with our own scripts for the force constants", "known_error": "In our test of r²SCAN near 300 K on 44 crystals that are bonded in three dimensions, it lay typically 13% above single crystals' measured values and 50% above polycrystals', and one in ten was off by a factor of 2."}, "notes": ["The conductivity is a mean over directions, for the perfect lattice as it is at 0 K, whether or not that survives to this temperature.", "The force constants were fitted to the forces in 102 randomly displaced supercells, with Born charges found by perturbation theory with r²SCAN.", "The strongest bonds set the cubic forces' share, which says little of a loosely held atom.", "The carriers' medians are weighted by the heat that each mode carries, and that of the free path needn't be the product of the other two. These medians follow whichever modes still carry the heat, so more scattering can raise them.", "The carriers' speed along a direction is only its part that way, and the figures that name no direction are of the mean.", "Branches are counted from the lowest at each wavevector.", "The phonons' mesh has 2,890 wavevectors, and a listed mode's share of the heat is that of all its equivalent wavevectors together. The modes nearest Γ also stand for the longer waves that the mesh misses, so their shares, and those of the lowest frequencies, depend on the mesh. The four-phonon rates are sampled at random, so the lifetime and share of a mode that is scattered mostly that way can be far off.", "Tunnelling between branches is in the conductivity, and is left out of the shares of the heat and of the medians.", "Wavevectors q are in the reciprocal axes of the conventional cell.", "The vibrations are calculated without spin–orbit coupling, which can shift them with such heavy atoms.", "The remaining notes are on the crystal's structure and ground state.", "The gap in r²SCAN is typically 20 to 30% too narrow, by our tests.", "With spin–orbit coupling a gap in r²SCAN is usually too narrow, so it needn't be nearer the real one than the gap without."], "values": {"conductivity_W_per_m_K": 4.9, "conductivity_by_axis_W_per_m_K": {"a": 6.7, "b": 6.7, "c": 1.4}, "isotopically_pure_conductivity_W_per_m_K": 4.9, "conductivity_in_100_nm_grains_W_per_m_K": 4.2, "conductivity_by_axis_within_one_100_nm_grain_W_per_m_K": {"a": 5.7, "b": 5.7, "c": 1.1}, "frequency_below_which_heat_is_carried_in_100_nm_grains_cm-1": {"50%": 93, "90%": 442}, "percent_of_heat_by_the_lowest_three_branches_in_100_nm_grains": 42, "lattice_thermal_diffusivity_mm2_per_s": 2.8, "isochoric_heat_capacity_MJ_per_m3_K": 1.78, "heat_carriers": {"median_free_path_nm": 7.4, "median_speed_km_per_s": 2.3, "median_lifetime_ps": 4.5, "percent_of_heat_capacity_that_carries_half_the_heat": 11}, "heat_carriers_along_the_best_direction": {"median_speed_km_per_s": 1.9, "median_lifetime_ps": 4.1, "percent_of_heat_capacity_that_carries_half_the_heat": 7.4}, "heat_carriers_along_the_worst_direction": {"median_speed_km_per_s": 1.6, "median_lifetime_ps": 8.9, "percent_of_heat_capacity_that_carries_half_the_heat": 0.48}, "frequency_below_which_heat_is_carried_cm-1": {"50%": 78, "90%": 430}, "percent_of_heat_by_frequency_cm-1": {"0 to 100": 59, "100 to 200": 14, "200 to 300": 0, "300 to 400": 12, "400 to 500": 10, "500 to 600": 3, "over 600": 2}, "percent_of_heat_by_branch": {"1": 11, "2": 23, "3": 15, "4": 6, "5": 3, "6": 5, "7 to 15": 38}, "modes_that_carry_the_most_heat": [{"branch": 3, "at": "q = (1/17, 0, 0)", "equivalent_wavevectors": 4, "frequency_cm-1": 22, "speed_km_per_s": 4.5, "lifetime_ps": 77, "percent_of_heat": 3.1}, {"branch": 2, "at": "q = (1/17, 1/17, 0)", "equivalent_wavevectors": 4, "frequency_cm-1": 19, "speed_km_per_s": 2.7, "lifetime_ps": 140, "percent_of_heat": 1.9}, {"branch": 2, "at": "q = (1/17, 0, 1/5)", "equivalent_wavevectors": 8, "frequency_cm-1": 16, "speed_km_per_s": 2.5, "lifetime_ps": 56, "percent_of_heat": 1.2}, {"branch": 2, "at": "q = (1/17, 0, 0)", "equivalent_wavevectors": 4, "frequency_cm-1": 14, "speed_km_per_s": 2.9, "lifetime_ps": 55, "percent_of_heat": 1.0}, {"branch": 3, "at": "q = (0, 0, 1/5)", "equivalent_wavevectors": 2, "frequency_cm-1": 18, "speed_km_per_s": 3.5, "lifetime_ps": 55, "percent_of_heat": 0.7}, {"branch": 2, "at": "q = (2/17, 1/17, 0)", "equivalent_wavevectors": 8, "frequency_cm-1": 30, "speed_km_per_s": 2.7, "lifetime_ps": 34, "percent_of_heat": 0.7}, {"branch": 3, "at": "q = (2/17, 0, 0)", "equivalent_wavevectors": 4, "frequency_cm-1": 42, "speed_km_per_s": 4.1, "lifetime_ps": 26, "percent_of_heat": 0.7}, {"branch": 3, "at": "q = (2/17, 0, 1/5)", "equivalent_wavevectors": 8, "frequency_cm-1": 43, "speed_km_per_s": 4.0, "lifetime_ps": 14, "percent_of_heat": 0.6}], "heat_capacity_weighted_anharmonic_linewidth_percent_of_frequency": 2.2, "cubic_forces_at_classical_thermal_displacements_percent_of_harmonic": 17, "four_phonon_percent_of_heat_carrying_phonons_scattering": 21, "tunnelling_percent_of_conductivity": 3}, "structure": {"cell": {"a": 4.103, "c": 13.177}, "sites": [["Th", "4e", 0, 0, 0.3364], ["N", "4d", 0, 0.5, 0.25], ["Te", "2a", 0, 0, 0]], "relaxed_in": "r²SCAN", "starting_structure": "a measured one from the Crystallography Open Database"}, "ground_state": {"method": "r²SCAN", "program": "dft", "energy_above_hull_meV_per_atom": 0, "magnetic_order": "none"}, "notes_on_the_results": {"notes": ["The conductivity would be 40% higher without four-phonon scattering, and 5% lower in the relaxation-time approximation.", "Our own correction for the longest sound waves, which phono3py's mesh samples poorly, gives 4% of the conductivity.", "The grains' walls are taken to scatter every phonon. The conductivity in grains includes 0.15 W/(m K) of tunnelling, which was calculated again with the walls' scattering added to the modes' widths. The values by axis within one grain include tunnelling.", "Tunnelling isn't calculated again for the mean values without four-phonon scattering and with one isotope of each element, but is held at 0.15 W/(m K).", "By the fitted force constants, the lowest optical mode at Γ is 60 cm⁻¹, moving the atoms mostly perpendicular to c, with 79% of its kinetic energy on Te and 20% on Th; and the lowest mode of the waves that double the cell, at the zone-boundary point q = (0, 0, 1), is 24 cm⁻¹, moving the atoms mostly perpendicular to c, with 95% of its kinetic energy on Th. Under 40 cm⁻¹ the fit can be off by tens of cm⁻¹, and can hide a weak instability. A mode can be low because its atoms are heavy, so these shares needn't show which atom is held most loosely.", "A separate calculation of its harmonic spectrum, by frozen waves, found no imaginary mode at its own wavevectors."]}, "run_times": {"this_property": ["Drawing of randomly displaced supercells: 1 s on 4 vCPUs (Intel Xeon).", "r²SCAN single point, 106 runs: from 12 s (20 atoms, 6 k-points) to 42 s (25 atoms, 12 k-points) on 4 vCPUs, summing to 38 min.", "r²SCAN DFPT permittivity and Born charges with their ground state (5 atoms, 147 k-points, further k-points of its own for the field's response): 34 s on 4 vCPUs (AMD EPYC).", "phono3py and FourPhonon, phonon Boltzmann transport with three-phonon scattering and randomly sampled four-phonon processes, after a fit of force constants to given forces (5 atoms, 2,890 three-phonon q-points): 2.2 min on 16 vCPUs (AMD EPYC).", "Together these used 3.2 vCPU-hours."]}}